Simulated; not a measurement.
{"formula": "Li2SnSiS4", "space_group": "Cm", "property": "refractive index and optical absorption", "method": {"name": "r²SCAN by independent particles, moved to HSE06's gap, without excitons, local fields, phonons or spin–orbit coupling", "program": "dft", "known_error": "In our tests on 54 crystals with direct gaps over 1.2 eV, it missed the refractive index measured below the gap by 3% on average, while Abbe numbers were about a quarter too high, and absorption near the edge was often only half the measured."}, "notes": ["The onsets share the error of HSE06's gap. In our tests on 150 semiconductors to which it gave 1 to 4 eV, HSE06 missed the measured gap by 0.3 eV on average, and was up to about 1 eV too narrow in ionic ones.", "Coordinates of k are in the reciprocal axes of the conventional cell.", "The remaining notes are on the crystal's structure and ground state.", "The gap in r²SCAN is typically 20 to 30% too narrow, by our tests.", "With spin–orbit coupling a gap in r²SCAN is usually too narrow, so it needn't be nearer the real one than the gap without."], "caution": "Some of these results are doubtful; see the notes after them.", "structure": {"cell": {"a": 8.253, "b": 9.085, "c": 5.903, "beta": 130.58}, "sites": [["Li", "4b", 0, 0.2468, 0], ["Sn", "2a", 0.0512, 0, 0.5317], ["Si", "2a", 0.4823, 0, 0.4746], ["S", "2a", 0.1551, 0, 0.0672], ["S", "2a", 0.4684, 0, 0.8252], ["S", "4b", 0.1441, 0.3087, 0.5107]], "relaxed_in": "r²SCAN", "starting_structure": "a calculated one from the Open Quantum Materials Database"}, "values": {"refractive_index_at_long_wavelengths": 2.46, "electronic_permittivity": 6.07, "refractive_index_at_589_nm": 2.68, "refractive_index_at_589_nm_by_polarisation": {"at 56° from a": 2.52, "at 16° from c": 2.62, "along b": 2.87}, "birefringence_at_long_wavelengths": 0.218, "birefringence_at_589_nm": 0.351, "abbe_number": 7.6, "onset_of_direct_absorption_at_1_per_μm_eV": 2.92, "onset_above_band_gap_eV": 0.08, "onset_of_direct_absorption_at_10_per_μm_eV": 3.06, "direct_absorption_at_589_nm_per_μm": 0, "efficiency_of_an_ideal_solar_cell_0.5_μm_thick_by_direct_absorption_percent": 5.4}, "ground_state": {"method": "r²SCAN", "program": "dft", "energy_above_hull_meV_per_atom": 13, "magnetic_order": "none"}, "notes_on_the_results": {"notes": ["Every transition is moved up by 0.40 eV, which makes the least direct gap 2.92 eV, as in HSE06. The band gap in HSE06 is 2.84 eV, and without phonons nothing is absorbed between the two.", "The transition across r²SCAN's least direct gap, at a point near k = (0.1, 0.61, −0.48), is allowed: its Kane energy 2|p|²/m is 2.52 eV, as a mean over polarisations.", "Some polarisation reaches 1 per μm at 2.92 eV, and at 3.02 eV all of them do, a spread of 0.10 eV. The first polarisation lies along b and the last at 16° from a, 90° apart.", "Up to 10 eV, the mean ε₂, smoothed by 0.1 eV, has peaks of 6.1 at 3.6 eV, 7.3 at 4.9 eV and 7.4 at 7.5 eV.", "Sunlight (AM1.5G) offers 2.8 mA/cm² above the band gap of 2.84 eV, of which a film 500 nm thick on a mirror, with no reflection at its front, absorbs 2.3 by direct transitions. With only the radiative loss of a perfect absorber with that gap, a film's efficiency would be 5.4%.", "Spin–orbit coupling, which is left out, narrows the least direct gap by 0.17 eV, and may move the onsets by as much."]}, "run_times": {"this_property": ["HSE06 single point with band energies (8 atoms, 60 k-points, bands at 8 k-points): 18 s on 16 vCPUs (Intel Xeon).", "r²SCAN single point with independent-particle optics (8 atoms, 105 k-points, 57 bands, k·p interpolation between the k-points): 43 s on 4 vCPUs (Intel Xeon).", "r²SCAN single point with independent-particle optics (8 atoms, 105 k-points, 1 k-point for the optics, 16 empty bands): 22 s on 4 vCPUs (Intel Xeon).", "Together these used 9.1 vCPU-minutes."]}}